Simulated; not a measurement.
{"material": "amorphous SiO₂/largely crystalline HfO₂ with an oxide layer of 50% Eu and 50% Lu, at 10.9×10¹⁴ cations/cm²", "family": "thinner and thicker dipole layers between amorphous silica and largely crystalline hafnia", "design": {"dopant": "Eu", "codopant": "Lu", "share": 50, "cations": 12}, "added_cations_1e14_per_cm2": {"Eu": 5.44, "Lu": 5.44}, "method": "Learned potentials made this structure. NEP89 quenched the two films, and PET-MAD relaxed them, and then, with every mass set to 25 u, melted the middle of the stack at 5000 K, held it at 3200 K for 4.5 ps, cooled it to 1400 K in 9 ps and then to 100 K, and relaxed it. r²SCAN in VASP at 420 eV (PAW, Γ point, dipole correction) then relaxed it for up to 12 steps, towards 0.12 eV/Å. Atoms tagged 0 stayed where the potentials put them, and those tagged 2 moved as one body. A threshold shift is the vacuum step of a blank, which is the same stack with a layer of HfO₂, less this stack's. The learned potential is poor for open 4f shells, so it melted Y in place of Eu, and only the DFT relaxation tells the two apart. There Eu is trivalent, with its 4f electrons held in the core, so their levels are left out of the gap. Our DFT code has no PAW file of Eu, Gd or Yb with 4f in the core, so VASP calculated these cells. The undoped ones are our DFT code's. The blank's layer has as many cations as this one. What HSE06 adds to the blank is taken from a blank with eight. No cell was tested for whether bonds still join the silica to the hafnia.", "check_against_measurements": "At this dose the method failed its check. With La, Al and Y, mean shifts from the blank were 0.37 V off, where predicting no shift gives 0.29, though the three came out in the measured order. From the stack with no layer, which wasn't the check's zero, they were 0.20 V off. The measured values were interpolated or scaled from other doses, and the other elements and quantities are unchecked at this one. No measured shift was compared for Eu. No measured shift was compared for Lu.", "limits": "There is no silicon channel, gate metal or fixed charge, and the layer was put at the interface by hand. The potentials have no explicit long-range electrostatics. PET-MAD's energies favour large dipoles more than r²SCAN's do, so it probably exaggerates differences between layers. The slab's free faces can set its gap. The melt's height is fixed by an assumed volume for each oxide, which the added thickness mostly repeats.", "note": "This is one small glass. Its step scatters from glass to glass by 0.6 to 1.2 V, depending on the layer, so only the mean of many is a prediction. A state's shares are of its weight inside VASP's PAW spheres, and another division would give other shares.", "zero_of_the_shifts": "The blank only adds HfO₂ to HfO₂, which should shift nothing, yet its vacuum step lies 0.41 ± 0.05 V from that of the stack with no layer, for an unknown cause. So the zero of these shifts is unsure by about that much, and those from the blank were mostly more negative than the measured ones.", "threshold_shift_of_all_cells_V": {"mean": -0.545, "standard_error": 0.083, "cells": 128, "mean_from_the_stack_with_no_layer": -0.135}, "r2SCAN": {"vacuum_step_hafnia_less_silica_eV": -0.69, "slab_gap_eV": 4.241, "highest_filled_state_shares": {"O": 0.95, "Si": 0.0, "Hf": 0.05, "Eu": 0.0, "Lu": 0.0}, "lowest_empty_state_shares": {"O": 0.23, "Si": 0.0, "Hf": 0.75, "Eu": 0.01, "Lu": 0.0}, "threshold_shift_V": -1.256, "largest_force_left_eV_per_angstrom": 0.227, "dopants": {"Eu": {"effective_coordination_number": 5.79, "oxygen_bond_angstrom": 2.352, "share_of_its_oxygens_on_Si": 0.33, "share_of_its_oxygens_on_Hf": 0.61}, "Lu": {"effective_coordination_number": 5.47, "oxygen_bond_angstrom": 2.215, "share_of_its_oxygens_on_Si": 0.26, "share_of_its_oxygens_on_Hf": 0.61}}, "Si_O_Si_bridges": 42, "oxygens_on_one_Si": 12, "O_O_bonds": 0}, "structure_from_the_learned_potentials": {"cell_angstrom": [10.5, 10.5, 30.0], "elements": "O O O O O Si O Si O O O O Si O Si O Si O Si O O O O Si O Si Si Si O Si O O O Si O Si Si O Si Si O O Si O O Si O Si O O O O O O O Si Si O O O O Si O O O O O O Si O O Si O O O O Hf O Hf Hf Hf Hf O O O O O O O Hf O O O O O O Hf O Hf Hf O O O O O O Hf O O O O Hf O Hf O O O Hf O Hf O O O O Hf O O O O O Hf Hf Hf O O Hf Hf O O Hf O Hf Hf Hf Eu O O Lu O Lu O O O O O O Eu Eu O O O O Lu Lu Eu Lu O Eu O O O Lu O Eu", "tags": "111010001010100110011111111010010001111111010010001100111010000001000010112111222221212221211121221211112122112121212222221122122212111112112112111111111111111111111111111111", "positions_angstrom": [[4.59, 2.083, 10.063], [2.697, 7.578, 9.613], [5.201, 6.835, 10.403], [7.817, 4.798, 7.811], [0.986, 4.565, 11.601], [1.522, 1.25, 6.06], [5.402, 3.393, 7.554], [4.64, 0.647, 6.192], [8.999, 8.738, 13.959], [2.52, 8.545, 5.24], [5.976, 4.316, 10.73], [1.077, 5.396, 6.541], [4.462, 0.567, 9.35], [9.558, 6.74, 7.772], [8.636, 4.002, 6.655], [9.521, 1.135, 9.364], [1.911, 8.757, 16.25], [3.071, 0.876, 5.946], [10.462, 2.067, 8.414], [5.796, 10.358, 13.198], [3.205, 0.25, 12.297], [7.551, 6.448, 9.781], [0.478, 9.456, 15.761], [10.464, 3.956, 10.512], [0.899, 9.928, 13.304], [1.661, 0.714, 12.648], [4.603, 9.923, 12.117], [1.106, 8.886, 5.958], [6.916, 6.185, 12.397], [4.436, 5.568, 5.559], [0.708, 10.421, 5.498], [0.764, 3.08, 9.425], [4.964, 9.688, 5.558], [10.241, 6.297, 6.353], [1.336, 2.779, 5.455], [10.176, 9.759, 14.336], [3.659, 6.43, 10.226], [8.562, 0.566, 11.938], [5.004, 3.112, 11.31], [9.643, 1.306, 11.023], [3.081, 6.154, 11.746], [9.676, 5.134, 9.771], [2.011, 4.146, 6.087], [1.694, 2.045, 13.58], [1.316, 8.785, 7.584], [4.153, 4.334, 8.039], [3.547, 3.61, 11.954], [5.995, 3.208, 6.03], [0.04, 7.7, 5.575], [4.352, 5.691, 7.18], [9.459, 2.935, 11.28], [8.519, 3.292, 14.094], [7.597, 3.036, 5.924], [9.241, 5.176, 5.686], [3.037, 10.236, 9.148], [2.41, 4.757, 12.292], [6.451, 5.887, 10.855], [9.753, 3.099, 7.396], [9.495, 0.716, 14.756], [5.626, 4.54, 5.165], [3.855, 8.33, 7.479], [4.02, 8.399, 5.85], [4.667, 7.1, 5.113], [5.421, 1.825, 5.426], [1.115, 1.322, 7.606], [5.155, 10.174, 10.566], [2.792, 3.655, 7.44], [5.012, 0.698, 7.776], [2.661, 8.774, 8.502], [3.067, 4.83, 5.045], [3.696, 4.954, 9.485], [8.626, 5.834, 8.741], [0.778, 1.607, 16.528], [3.771, 7.174, 20.224], [2.188, 2.036, 24.953], [6.095, 7.91, 14.872], [2.939, 8.809, 21.069], [4.072, 9.624, 19.694], [7.437, 8.433, 24.526], [2.186, 5.847, 23.431], [0.437, 8.434, 24.529], [0.437, 3.183, 24.528], [7.438, 6.96, 23.138], [9.217, 0.497, 21.277], [0.436, 9.685, 22.944], [8.768, 9.193, 17.227], [0.438, 1.712, 23.139], [5.688, 7.288, 24.952], [0.438, 4.435, 22.946], [4.406, 7.887, 18.342], [9.185, 9.727, 24.9], [1.191, 8.844, 20.259], [2.048, 5.404, 21.271], [6.83, 0.571, 15.793], [9.186, 2.036, 24.952], [3.8, 6.661, 16.875], [3.938, 8.433, 24.53], [7.436, 1.711, 23.138], [6.541, 1.932, 17.309], [5.686, 5.847, 23.43], [7.826, 8.409, 20.121], [7.541, 5.487, 16.286], [5.933, 5.541, 21.094], [4.658, 1.468, 18.072], [2.187, 7.287, 24.955], [3.544, 4.817, 18.71], [5.686, 0.598, 23.428], [9.187, 7.286, 24.954], [5.74, 0.636, 21.307], [10.358, 0.07, 18.694], [3.935, 4.433, 22.947], [0.629, 0.861, 20.346], [7.436, 9.684, 22.943], [3.921, 5.042, 20.594], [3.935, 9.683, 22.945], [2.96, 3.509, 16.426], [2.184, 9.728, 24.903], [2.186, 0.598, 23.429], [0.437, 6.961, 23.139], [9.187, 0.598, 23.427], [5.687, 2.037, 24.953], [5.686, 4.479, 24.905], [2.25, 1.533, 19.073], [5.654, 9.037, 17.349], [7.437, 3.183, 24.529], [3.937, 1.711, 23.14], [9.256, 6.109, 21.32], [3.936, 6.96, 23.142], [7.435, 4.434, 22.945], [2.184, 4.478, 24.906], [8.909, 4.609, 17.647], [9.187, 5.848, 23.43], [7.484, 10.262, 20.685], [4.657, 3.07, 20.564], [8.652, 2.419, 17.139], [2.736, 1.524, 17.047], [4.039, 1.222, 20.009], [9.186, 4.476, 24.902], [2.427, 0.476, 21.328], [7.589, 6.399, 20.119], [5.687, 9.729, 24.902], [0.153, 4.687, 20.704], [9.537, 0.574, 16.944], [3.937, 3.183, 24.53], [0.052, 2.957, 14.862], [2.852, 8.397, 14.98], [8.512, 4.394, 19.743], [4.981, 9.87, 15.505], [8.67, 6.608, 18.34], [1.891, 5.339, 17.303], [0.725, 0.973, 11.337], [5.718, 2.628, 12.693], [10.448, 4.582, 16.349], [3.823, 1.138, 15.374], [2.359, 4.942, 13.878], [2.832, 9.786, 17.114], [7.054, 8.371, 13.06], [3.922, 3.111, 14.408], [0.404, 5.277, 18.831], [5.943, 3.158, 15.758], [6.024, 6.673, 18.495], [6.499, 3.728, 18.356], [7.01, 4.741, 14.376], [7.293, 7.712, 16.86], [10.228, 8.232, 18.701], [3.94, 6.899, 14.012], [4.583, 8.358, 12.512], [6.874, 3.132, 20.519], [4.947, 5.166, 14.663], [7.264, 1.159, 19.24], [1.318, 7.571, 17.231], [5.149, 4.88, 17.094], [0.196, 2.751, 20.479], [7.457, 1.418, 13.705]]}, "structure_after_r2SCAN": {"cell_angstrom": [10.5, 10.5, 30.0], "elements": "O O O O O Si O Si O O O O Si O Si O Si O Si O O O O Si O Si Si Si O Si O O O Si O Si Si O Si Si O O Si O O Si O Si O O O O O O O Si Si O O O O Si O O O O O O Si O O Si O O O O Hf O Hf Hf Hf Hf O O O O O O O Hf O O O O O O Hf O Hf Hf O O O O O O Hf O O O O Hf O Hf O O O Hf O Hf O O O O Hf O O O O O Hf Hf Hf O O Hf Hf O O Hf O Hf Hf Hf Eu O O Lu O Lu O O O O O O Eu Eu O O O O Lu Lu Eu Lu O Eu O O O Lu O Eu", "tags": "111010001010100110011111111010010001111111010010001100111010000001000010112111222221212221211121221211112122112121212222221122122212111112112112111111111111111111111111111111", "positions_angstrom": [[4.533, 2.06, 9.979], [2.635, 7.583, 9.609], [5.142, 6.806, 10.23], [7.817, 4.798, 7.811], [0.905, 4.523, 11.588], [1.522, 1.25, 6.06], [5.402, 3.393, 7.554], [4.64, 0.647, 6.192], [9.074, 8.486, 13.671], [2.52, 8.545, 5.24], [5.924, 4.3, 10.46], [1.077, 5.396, 6.541], [4.448, 0.546, 9.308], [9.558, 6.74, 7.772], [8.636, 4.002, 6.655], [9.436, 1.111, 9.228], [1.964, 8.558, 15.89], [3.071, 0.876, 5.946], [10.462, 2.067, 8.414], [5.716, 10.298, 13.046], [3.169, 0.141, 12.013], [7.526, 6.521, 9.699], [0.529, 9.262, 15.474], [10.384, 3.881, 10.531], [0.896, 9.74, 13.017], [1.625, 0.553, 12.396], [4.569, 9.816, 11.947], [1.106, 8.886, 5.958], [6.832, 6.077, 12.216], [4.436, 5.568, 5.559], [0.708, 10.421, 5.498], [0.738, 3.064, 9.438], [4.964, 9.688, 5.558], [10.241, 6.297, 6.353], [1.336, 2.779, 5.455], [10.197, 9.556, 14.075], [3.584, 6.417, 10.201], [8.472, 0.351, 11.732], [4.974, 3.129, 11.147], [9.56, 1.158, 10.884], [3.037, 6.108, 11.722], [9.577, 5.071, 9.814], [2.011, 4.146, 6.087], [1.675, 1.874, 13.323], [1.316, 8.785, 7.584], [4.153, 4.334, 8.039], [3.517, 3.598, 11.813], [5.995, 3.208, 6.03], [0.04, 7.7, 5.575], [4.352, 5.691, 7.18], [9.401, 2.787, 11.23], [8.546, 3.24, 13.911], [7.597, 3.036, 5.924], [9.241, 5.176, 5.686], [3.016, 10.24, 9.118], [2.351, 4.705, 12.242], [6.383, 5.86, 10.668], [9.753, 3.099, 7.396], [9.475, 0.487, 14.491], [5.626, 4.54, 5.165], [3.855, 8.33, 7.479], [4.02, 8.399, 5.85], [4.667, 7.1, 5.113], [5.421, 1.825, 5.426], [1.115, 1.322, 7.606], [5.205, 10.121, 10.435], [2.792, 3.655, 7.44], [5.012, 0.698, 7.776], [2.661, 8.774, 8.502], [3.067, 4.83, 5.045], [3.592, 4.947, 9.452], [8.626, 5.834, 8.741], [0.702, 1.292, 16.301], [3.797, 7.004, 19.804], [2.182, 1.873, 24.516], [6.105, 7.794, 14.562], [2.996, 8.622, 20.696], [4.15, 9.466, 19.369], [7.432, 8.271, 24.089], [2.18, 5.684, 22.994], [0.432, 8.272, 24.092], [0.432, 3.02, 24.091], [7.432, 6.798, 22.701], [9.172, 0.405, 20.878], [0.431, 9.522, 22.507], [8.793, 8.914, 16.84], [0.432, 1.549, 22.702], [5.683, 7.126, 24.515], [0.432, 4.272, 22.509], [4.358, 7.769, 17.948], [9.18, 9.565, 24.463], [1.286, 8.637, 19.864], [2.1, 5.219, 20.906], [6.867, 0.33, 15.58], [9.181, 1.873, 24.515], [3.901, 6.572, 16.368], [3.932, 8.271, 24.093], [7.431, 1.548, 22.701], [6.483, 1.743, 16.983], [5.681, 5.684, 22.993], [7.739, 8.215, 19.748], [7.381, 5.319, 15.903], [5.919, 5.361, 20.7], [4.634, 1.288, 17.749], [2.181, 7.124, 24.518], [3.58, 4.702, 18.254], [5.68, 0.435, 22.991], [9.181, 7.124, 24.517], [5.793, 0.545, 20.879], [10.269, -0.157, 18.42], [3.929, 4.27, 22.51], [0.611, 0.714, 19.973], [7.431, 9.522, 22.506], [3.925, 4.884, 20.153], [3.93, 9.521, 22.508], [2.71, 3.21, 16.129], [2.179, 9.566, 24.466], [2.181, 0.436, 22.992], [0.432, 6.799, 22.702], [9.182, 0.436, 22.99], [5.681, 1.875, 24.516], [5.681, 4.316, 24.468], [2.233, 1.31, 18.733], [5.684, 8.872, 17.054], [7.431, 3.02, 24.092], [3.932, 1.548, 22.703], [9.227, 5.944, 20.903], [3.931, 6.797, 22.705], [7.429, 4.271, 22.508], [2.178, 4.315, 24.468], [8.618, 4.325, 17.275], [9.182, 5.685, 22.993], [7.491, 10.086, 20.251], [4.649, 2.921, 20.129], [8.587, 2.221, 16.738], [2.646, 1.281, 16.751], [4.016, 1.053, 19.663], [9.181, 4.314, 24.465], [2.417, 0.298, 20.938], [7.556, 6.241, 19.72], [5.682, 9.566, 24.465], [0.176, 4.57, 20.296], [9.429, 0.329, 16.689], [3.932, 3.02, 24.093], [0.092, 2.824, 14.722], [2.931, 8.392, 14.61], [8.587, 4.171, 19.352], [4.996, 9.705, 15.239], [8.587, 6.349, 17.962], [1.848, 5.156, 16.971], [0.649, 0.812, 11.111], [5.778, 2.691, 12.483], [10.358, 4.386, 16.304], [3.772, 0.881, 15.125], [2.261, 4.777, 13.828], [2.871, 9.459, 16.912], [7.128, 8.341, 12.712], [3.856, 2.891, 14.165], [0.638, 5.533, 18.663], [5.961, 2.907, 15.379], [5.979, 6.492, 18.11], [6.578, 3.588, 17.951], [6.932, 4.555, 13.985], [7.276, 7.538, 16.532], [10.33, 7.873, 18.333], [4.077, 6.809, 13.931], [4.569, 8.256, 12.299], [6.908, 2.94, 20.264], [4.921, 4.97, 14.432], [7.319, 0.904, 18.764], [1.374, 7.283, 16.73], [5.217, 4.816, 16.719], [0.28, 2.632, 19.999], [7.446, 1.347, 13.582]]}, "run_times": ["melt and quench of 2 cells with the learned potential PET-MAD, 64 runs (174 atoms): 2,977 to 5,186 s each on 4 vCPUs (AMD EPYC, Intel Xeon).", "r²SCAN relaxation in VASP, 128 runs (174 atoms): 2,202 to 7,858 s each on 16 vCPUs (AMD EPYC, Intel Xeon).", "HSE06 single point in VASP, 4 runs (174 atoms): 1,638 to 2,605 s each on 16 vCPUs (AMD EPYC, Intel Xeon)."]}